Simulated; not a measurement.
{"series": "on bare Ni(111): MCl₅ dissociates at its bond to Cl", "what_changes": "the central atom M", "about": "These values are gathered from the members' own records, and the series may have further members that aren't given here. A pair of members is compared in the methods that have both. The methods disagree on it if two put it in opposite orders, each by more than any stated margin, and it's otherwise too close to tell if one is within that margin. Signs are counted likewise. A percentage is null where the mean size is within the margin. Agreement between methods doesn't show that they're right.", "quantities": [{"quantity": "the barrier from the lowest earlier minimum on the surface to the saddle, in eV", "methods_and_checks": ["Plane-wave PAW DFT on slabs in the DFT code, with no zero-point terms. A learned potential proposed the structures, r²SCAN+rVV10 converged them, and any other method is a single point on those. This sort of step missed our check against measurements. Against 10 barriers from the gas to the dissociation of H₂, CH₄ and NH₃ on elemental metals, derived from experiments, r²SCAN+rVV10 was off by 0.34 eV on average (55% of their mean size), and too low in 9. Of 24 differences over 0.3 eV between those cases, r²SCAN+rVV10 had the right sign in 24, and was off by 0.26 eV (35%) on average. Most of the references are for a rigid face, where ours relaxes. That of H₂ on Ru is on the way in from the gas, where ours is a later saddle. No precursor was checked. The methods' agreement is therefore also counted without them."], "members": [{"member": "Mo", "r²SCAN+rVV10": 0.08, "rev-vdW-DF2": 0.12, "RPBE": 0.09}, {"member": "W", "note": "Its own record lists a doubt. The program warned of one of its states in rev-vdW-DF2.", "r²SCAN+rVV10": 0.07, "rev-vdW-DF2": 0.19, "RPBE": 0.16}], "agreement": {"margin": 0.03, "rev-vdW-DF2 against r²SCAN+rVV10": {"on_each_member's_sign": {"agree": 2, "disagree": 0}, "on_each_pair's_order": {"agree": 0, "disagree": 0, "too_close_to_tell": 1}, "mean_difference": 0.08, "mean_absolute_difference_as_percent_of_the_mean_size": 106.7, "mean_absolute_difference_in_changes_between_members_as_percent_of_their_mean_size": null}, "RPBE against r²SCAN+rVV10": {"on_each_member's_sign": {"agree": 2, "disagree": 0}, "on_each_pair's_order": {"agree": 0, "disagree": 0, "too_close_to_tell": 1}, "mean_difference": 0.05, "mean_absolute_difference_as_percent_of_the_mean_size": 66.7, "mean_absolute_difference_in_changes_between_members_as_percent_of_their_mean_size": null}}}, {"quantity": "the largest rise on the whole way from the reactants to the products, any desorption included, in eV", "methods_and_checks": ["Plane-wave PAW DFT on slabs in the DFT code, with no zero-point terms. A learned potential proposed the structures, r²SCAN+rVV10 converged them, and any other method is a single point on those. This sort of step missed our check against measurements. Against 10 barriers from the gas to the dissociation of H₂, CH₄ and NH₃ on elemental metals, derived from experiments, r²SCAN+rVV10 was off by 0.34 eV on average (55% of their mean size), and too low in 9. Of 24 differences over 0.3 eV between those cases, r²SCAN+rVV10 had the right sign in 24, and was off by 0.26 eV (35%) on average. Most of the references are for a rigid face, where ours relaxes. That of H₂ on Ru is on the way in from the gas, where ours is a later saddle. No precursor was checked. The methods' agreement is therefore also counted without them."], "members": [{"member": "Mo", "r²SCAN+rVV10": 0.08, "rev-vdW-DF2": 0.12, "RPBE": 0.09}, {"member": "W", "note": "Its own record lists a doubt. The program warned of one of its states in rev-vdW-DF2.", "r²SCAN+rVV10": 0.07, "rev-vdW-DF2": 0.19, "RPBE": 0.16}], "agreement": {"margin": 0.03, "rev-vdW-DF2 against r²SCAN+rVV10": {"on_each_member's_sign": {"agree": 2, "disagree": 0}, "on_each_pair's_order": {"agree": 0, "disagree": 0, "too_close_to_tell": 1}, "mean_difference": 0.08, "mean_absolute_difference_as_percent_of_the_mean_size": 106.7, "mean_absolute_difference_in_changes_between_members_as_percent_of_their_mean_size": null}, "RPBE against r²SCAN+rVV10": {"on_each_member's_sign": {"agree": 2, "disagree": 0}, "on_each_pair's_order": {"agree": 0, "disagree": 0, "too_close_to_tell": 1}, "mean_difference": 0.05, "mean_absolute_difference_as_percent_of_the_mean_size": 66.7, "mean_absolute_difference_in_changes_between_members_as_percent_of_their_mean_size": null}}}, {"quantity": "the saddle's energy from the gas, in eV", "methods_and_checks": ["Plane-wave PAW DFT on slabs in the DFT code, with no zero-point terms. A learned potential proposed the structures, r²SCAN+rVV10 converged them, and any other method is a single point on those. This sort of step missed our check against measurements. Against 10 barriers from the gas to the dissociation of H₂, CH₄ and NH₃ on elemental metals, derived from experiments, r²SCAN+rVV10 was off by 0.34 eV on average (55% of their mean size), and too low in 9. Of 24 differences over 0.3 eV between those cases, r²SCAN+rVV10 had the right sign in 24, and was off by 0.26 eV (35%) on average. Most of the references are for a rigid face, where ours relaxes. That of H₂ on Ru is on the way in from the gas, where ours is a later saddle. No precursor was checked. The methods' agreement is therefore also counted without them."], "members": [{"member": "Mo", "r²SCAN+rVV10": -4.74, "rev-vdW-DF2": -3.62, "RPBE": -1.54}, {"member": "W", "note": "Its own record lists a doubt.", "r²SCAN+rVV10": -4.0, "rev-vdW-DF2": -3.2, "RPBE": -1.01}], "agreement": {"margin": 0.03, "all methods but RPBE": {"on_each_member's_sign": {"agree": 2, "disagree": 0}, "on_each_pair's_order": {"agree": 1, "disagree": 0}}, "all methods": {"on_each_member's_sign": {"agree": 2, "disagree": 0}, "on_each_pair's_order": {"agree": 1, "disagree": 0}}, "rev-vdW-DF2 against r²SCAN+rVV10": {"on_each_member's_sign": {"agree": 2, "disagree": 0}, "on_each_pair's_order": {"agree": 1, "disagree": 0}, "mean_difference": 0.96, "mean_absolute_difference_as_percent_of_the_mean_size": 22.0, "mean_absolute_difference_in_changes_between_members_as_percent_of_their_mean_size": 43.2}, "RPBE against r²SCAN+rVV10": {"on_each_member's_sign": {"agree": 2, "disagree": 0}, "on_each_pair's_order": {"agree": 1, "disagree": 0}, "mean_difference": 3.1, "mean_absolute_difference_as_percent_of_the_mean_size": 70.8, "mean_absolute_difference_in_changes_between_members_as_percent_of_their_mean_size": 28.4}}}, {"quantity": "the adsorption energy, in eV", "methods_and_checks": ["Plane-wave PAW DFT on slabs in the DFT code, with no zero-point terms. A learned potential proposed the structures, r²SCAN+rVV10 converged them, and any other method is a single point on those. This sort of step missed our check against measurements. Against 10 barriers from the gas to the dissociation of H₂, CH₄ and NH₃ on elemental metals, derived from experiments, r²SCAN+rVV10 was off by 0.34 eV on average (55% of their mean size), and too low in 9. Of 24 differences over 0.3 eV between those cases, r²SCAN+rVV10 had the right sign in 24, and was off by 0.26 eV (35%) on average. Most of the references are for a rigid face, where ours relaxes. That of H₂ on Ru is on the way in from the gas, where ours is a later saddle. No precursor was checked. The methods' agreement is therefore also counted without them."], "members": [{"member": "Mo", "r²SCAN+rVV10": -4.82, "rev-vdW-DF2": -3.74, "RPBE": -1.63}, {"member": "W", "note": "Its own record lists a doubt. The program warned of one of its states in rev-vdW-DF2.", "r²SCAN+rVV10": -4.07, "rev-vdW-DF2": -3.38, "RPBE": -1.17}], "agreement": {"margin": 0.03, "all methods but RPBE": {"on_each_member's_sign": {"agree": 2, "disagree": 0}, "on_each_pair's_order": {"agree": 1, "disagree": 0}}, "all methods": {"on_each_member's_sign": {"agree": 2, "disagree": 0}, "on_each_pair's_order": {"agree": 1, "disagree": 0}}, "rev-vdW-DF2 against r²SCAN+rVV10": {"on_each_member's_sign": {"agree": 2, "disagree": 0}, "on_each_pair's_order": {"agree": 1, "disagree": 0}, "mean_difference": 0.885, "mean_absolute_difference_as_percent_of_the_mean_size": 19.9, "mean_absolute_difference_in_changes_between_members_as_percent_of_their_mean_size": 52.0}, "RPBE against r²SCAN+rVV10": {"on_each_member's_sign": {"agree": 2, "disagree": 0}, "on_each_pair's_order": {"agree": 1, "disagree": 0}, "mean_difference": 3.05, "mean_absolute_difference_as_percent_of_the_mean_size": 68.5, "mean_absolute_difference_in_changes_between_members_as_percent_of_their_mean_size": 38.7}}}, {"quantity": "the reaction energy, in eV", "methods_and_checks": ["Plane-wave PAW DFT on slabs in the DFT code, with no zero-point terms. A learned potential proposed the structures, r²SCAN+rVV10 converged them, and any other method is a single point on those. This sort of step missed our check against measurements. Against 10 barriers from the gas to the dissociation of H₂, CH₄ and NH₃ on elemental metals, derived from experiments, r²SCAN+rVV10 was off by 0.34 eV on average (55% of their mean size), and too low in 9. Of 24 differences over 0.3 eV between those cases, r²SCAN+rVV10 had the right sign in 24, and was off by 0.26 eV (35%) on average. Most of the references are for a rigid face, where ours relaxes. That of H₂ on Ru is on the way in from the gas, where ours is a later saddle. No precursor was checked. The methods' agreement is therefore also counted without them."], "members": [{"member": "Mo", "r²SCAN+rVV10": -5.46, "rev-vdW-DF2": -4.08, "RPBE": -1.77}, {"member": "W", "note": "Its own record lists a doubt.", "r²SCAN+rVV10": -4.48, "rev-vdW-DF2": -3.88, "RPBE": -1.53}], "agreement": {"margin": 0.03, "all methods but RPBE": {"on_each_member's_sign": {"agree": 2, "disagree": 0}, "on_each_pair's_order": {"agree": 1, "disagree": 0}}, "all methods": {"on_each_member's_sign": {"agree": 2, "disagree": 0}, "on_each_pair's_order": {"agree": 1, "disagree": 0}}, "rev-vdW-DF2 against r²SCAN+rVV10": {"on_each_member's_sign": {"agree": 2, "disagree": 0}, "on_each_pair's_order": {"agree": 1, "disagree": 0}, "mean_difference": 0.99, "mean_absolute_difference_as_percent_of_the_mean_size": 19.9, "mean_absolute_difference_in_changes_between_members_as_percent_of_their_mean_size": 79.6}, "RPBE against r²SCAN+rVV10": {"on_each_member's_sign": {"agree": 2, "disagree": 0}, "on_each_pair's_order": {"agree": 1, "disagree": 0}, "mean_difference": 3.32, "mean_absolute_difference_as_percent_of_the_mean_size": 66.8, "mean_absolute_difference_in_changes_between_members_as_percent_of_their_mean_size": 75.5}}}]}